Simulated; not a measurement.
{"formula": "RbKBeBr4", "space_group": "P2_1/m", "property": "spin–orbit splittings at the band edges", "method": {"name": "r²SCAN with spin–orbit coupling", "program": "dft", "known_error": "In our tests on 11 semiconductors with no atom heavier than tellurium, r²SCAN's split-off energies were typically 5% under the measured ones (in Carrier and Wei, arXiv:cond-mat/0403409), while its gaps are usually too narrow, and its spin splittings have had only one test against measurement (Sakano et al., arXiv:1205.3005)."}, "notes": ["The bands, and so the gap, were made self-consistent with spin–orbit coupling, with no atom moved.", "The crystal has an inversion, which with time reversal keeps every level twofold, so no band's spins are split.", "The remaining notes are on the crystal's structure and ground state.", "The gap of a halide in r²SCAN+rVV10 is typically 25 to 35% too narrow, by our tests."], "values": {"r²SCAN_gap_without_the_coupling_eV": 5.32, "r²SCAN_gap_with_the_coupling_eV": 5.25, "valence_top_at": "Γ", "conduction_bottom_at": "Γ", "valence_spin_splitting_meV": 0, "valence_spin_splitting_coefficient_α_eV_Å": 0, "conduction_spin_splitting_meV": 0, "conduction_spin_splitting_coefficient_α_eV_Å": 0}, "structure": {"cell": {"a": 6.66, "b": 7.175, "c": 9.542, "beta": 110.44}, "sites": [["Rb", "2e", 0.1662, 0.25, 0.4024], ["K", "2e", 0.3051, 0.25, 0.9695], ["Be", "2e", 0.6777, 0.25, 0.7815], ["Br", "2e", 0.8459, 0.25, 0.0278], ["Br", "2e", 0.9023, 0.25, 0.6608], ["Br", "4f", 0.474, 0.0033, 0.7235]], "relaxed_in": "r²SCAN+rVV10", "starting_structure": "a calculated one from the Alexandria database"}, "ground_state": {"method": "r²SCAN+rVV10", "program": "dft", "energy_above_hull_meV_per_atom": 0, "magnetic_order": "none"}, "notes_on_the_results": {"notes": ["Without the coupling, neither edge is a threefold level that lies clear of the other bands, so no split-off energy is given."]}, "run_times": {"this_property": ["r²SCAN single point (14 atoms, 24 k-points): 21 s on 4 vCPUs (Intel Xeon).", "r²SCAN single point (14 atoms, 96 k-points): 7 s on 16 vCPUs (AMD EPYC).", "r²SCAN single point with band energies (14 atoms, 24 k-points, bands at 71 k-points): 7 s on 16 vCPUs (AMD EPYC).", "r²SCAN single point with band energies (14 atoms, 24 k-points, bands at 20 k-points): 16 s on 4 vCPUs (Intel Xeon).", "r²SCAN+SOC single point with band energies (14 atoms, 24 k-points, with a search for the band edges over many further k-points): 8 s on 16 vCPUs (AMD EPYC).", "Together these used 8.3 vCPU-minutes."]}}